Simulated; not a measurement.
{"formula": "AgMgF3", "space_group": "Pm-3m", "property": "refractive index and optical absorption", "method": {"name": "r²SCAN by independent particles, moved to HSE06's gap, without excitons, local fields, phonons or spin–orbit coupling", "program": "dft", "known_error": "In our tests on 54 crystals with direct gaps over 1.2 eV, it missed the refractive index measured below the gap by 3% on average, while Abbe numbers were about a quarter too high, and absorption near the edge was often only half the measured."}, "notes": ["The onsets rest on HSE06's gap, which is too narrow in such halides, and leave out excitons, which lower a real edge and so take back part of that error. In our tests on five, that gap lay from 1.5 eV under the measured edge of absorption to 0.3 above it.", "The remaining notes are on the crystal's structure and ground state.", "r²SCAN puts Cu's and Ag's filled d levels too high, so such a compound's gap is typically 1 to 2 eV too narrow, and can close."], "caution": "Some of these results are doubtful; see the notes after them.", "structure": {"cell": {"a": 3.911}, "sites": [["Ag", "1a", 0, 0, 0], ["Mg", "1b", 0.5, 0.5, 0.5], ["F", "3c", 0, 0.5, 0.5]], "relaxed_in": "r²SCAN", "starting_structure": "a calculated one from the Alexandria database"}, "values": {"refractive_index_at_long_wavelengths": 1.57, "electronic_permittivity": 2.46, "refractive_index_at_589_nm": 1.58, "abbe_number": 61, "onset_of_direct_absorption_at_1_per_μm_eV": 5.19, "onset_above_band_gap_eV": 0.95, "onset_of_direct_absorption_at_10_per_μm_eV": 6.52, "direct_absorption_at_589_nm_per_μm": 0, "efficiency_of_an_ideal_solar_cell_0.5_μm_thick_by_direct_absorption_percent": 0.0}, "ground_state": {"method": "r²SCAN", "program": "dft", "energy_above_hull_meV_per_atom": 15, "magnetic_order": "none"}, "notes_on_the_results": {"notes": ["Every transition is moved up by 1.62 eV, which makes the least direct gap 4.93 eV, as in HSE06. The band gap in HSE06 is 4.24 eV, and without phonons nothing is absorbed between the two.", "The transition across r²SCAN's least direct gap, at Γ, is forbidden or nearly so: its Kane energy 2|p|²/m is under 0.01 eV. The first transition at that point whose mean Kane energy is 1 eV or more lies 1.50 eV higher.", "Up to 12 eV, the mean ε₂, smoothed by 0.1 eV, has peaks of 1.1 at 7.7 eV and 3.1 at 11.5 eV.", "Spin–orbit coupling, which is left out, narrows the least direct gap by 0.24 eV, and may move the onsets by as much.", "The remaining notes are on the crystal's structure and ground state.", "The crystal lies 15 meV per atom above another structure of this formula, one from the Materials Project in space group R-3c."]}, "run_times": {"this_property": ["HSE06 single point (5 atoms, 128 k-points): 6 s on 16 vCPUs (AMD EPYC).", "r²SCAN single point with independent-particle optics (5 atoms, 256 k-points, 40 bands, k·p interpolation between the k-points): 14 s on 4 vCPUs (AMD EPYC).", "r²SCAN single point with independent-particle optics (5 atoms, 256 k-points, 1 k-point for the optics, 9 empty bands): 4 s on 4 vCPUs (AMD EPYC).", "Together these used 2.8 vCPU-minutes."]}}